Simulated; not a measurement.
{"formula": "TiNb2Pt", "space_group": "P4_2/mmc", "property": "plasma frequency and Fermi velocity", "method": {"name": "r²SCAN", "program": "The DFT code and BoltzTraP2 26.3.1", "known_error": "In our tests on 28 metals, its plasma frequencies missed the measured ones by 13% in the median and were mostly too high, most of all in the magnets Fe and FeSn, at 1.7 and 2.6 times the measured."}, "notes": ["BoltzTraP2 interpolated the bands from 150 irreducible k-points. The sums over the Fermi surface are at 300 K, without spin–orbit coupling. The plasma frequency is Drude's, unscreened. All electrons are taken to have one mean free path λ, which isn't calculated. Correlations that make electrons heavier are left out."], "values": {"plasma_frequency_eV": 3.38, "rms_fermi_velocity_1e5_m_per_s": 3.46, "resistivity_times_mean_free_path_1e-16_ohm_m2": 16.1, "lowest_plasma_frequency_eV": 3.0, "highest_plasma_frequency_eV": 4.03, "resistivity_times_mean_free_path_along_best_axis_1e-16_ohm_m2": 11.4, "resistivity_times_mean_free_path_along_worst_axis_1e-16_ohm_m2": 20.2}, "structure": {"cell": {"a": 5.131, "c": 5.121}, "sites": [["Ti", "2e", 0, 0, 0.25], ["Nb", "4k", 0.2497, 0.5, 0.5], ["Pt", "2c", 0, 0.5, 0]], "relaxed_in": "r²SCAN", "starting_structure": "a calculated one from the Open Quantum Materials Database"}, "ground_state": {"method": "r²SCAN", "program": "dft", "energy_above_hull_meV_per_atom": 12, "magnetic_order": "none"}, "notes_on_the_results": {"notes": ["The plasma frequency is 3.00 eV in the ab plane and 4.03 along c, with a root mean square of 3.38. On their own k-mesh, these sums have 0.61 states per eV and atom at the Fermi level.", "The resistivity times λ is 20.2 × 10⁻¹⁶ Ω m² in the ab plane and 11.4 along c, with a harmonic mean of 16.1.", "The remaining notes are on the crystal's structure and ground state.", "The crystal lies 12 meV per atom above another structure of this formula, one built by analogy with a form of TiV₂Pt, in space group Ama2."]}, "run_times": {"this_property": ["r²SCAN single point with band energies, 2 runs (8 atoms, 320 k-points): 15 s (bands at 70 k-points) and 17 s (bands at 150 k-points) on 4 vCPUs (AMD EPYC).", "r²SCAN single point with band energies (8 atoms, 320 k-points, bands at 320 k-points): 12 s on 16 vCPUs (AMD EPYC).", "BoltzTraP2, band interpolation and Boltzmann transport, 2 runs (8 atoms, 8 bands): 4 s (70 irreducible k-points) and 5 s (150 irreducible k-points) on 4 vCPUs (AMD EPYC).", "Together these used 5.9 vCPU-minutes."]}}